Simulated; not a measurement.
{"formula": "HfNiAl2", "space_group": "Cmcm", "property": "Bader charges", "method": {"name": "r²SCAN, with Bader's analysis of the density", "program": "our DFT code", "known_error": "In our tests on over 100 crystals, our DFT code's and VASP's mean charges of an element differed by 0.01 e in the median, and by about 0.3 e at most, in perchlorates, where our DFT code's match a calculation with all the electrons."}, "notes": ["A Bader charge is not an oxidation state: in a salt it's usually smaller, and in an alloy it also counts how the atoms share the space.", "Our own script averages the atoms' charges, and gives any maximum of the density on a bond between two like atoms of a non-metal or metalloid to those atoms.", "Electrons between the atoms, as in an electride, count as an atom's unless the density has a maximum there.", "The values leave out spin–orbit coupling."], "structure": {"cell": {"a": 4.02, "b": 9.442, "c": 6.454}, "sites": [["Hf", "4c", 0, 0.0665, 0.25], ["Ni", "4c", 0, 0.7908, 0.25], ["Al", "8f", 0, 0.3584, 0.05]], "relaxed_in": "r²SCAN", "starting_structure": "a calculated one from the Alexandria database"}, "values": {"mean_charges_e": {"Hf": 1.36, "Ni": -3.24, "Al": 0.94}, "mean_basin_volumes_Å3": {"Hf": 15.3, "Ni": 24.4, "Al": 10.8}}, "ground_state": {"method": "r²SCAN", "program": "our DFT code", "energy_above_hull_meV_per_atom": 19, "magnetic_order": "none"}, "run_times": {"this_property": ["Our DFT code, r²SCAN single point with Bader charges (8 atoms, 800 k-points): 44 s on 4 vCPUs (AMD EPYC)."]}}